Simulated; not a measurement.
{"formula": "V3Ir", "space_group": "Pm-3n", "property": "relaxed structure and ground state", "method": {"name": "r²SCAN", "program": "dft", "spin_orbit_shift_from": {"band gap": "r²SCAN+SOC", "formation energy": "r²SCAN+SOC"}, "in_general": "The crystal is relaxed with density functional theory in a plane-wave PAW code, using r²SCAN, a meta-GGA functional, with spin. DFT starts from a learned potential's guess (PET-MAD or PET-OMat) where that lies near the starting structure, and from the starting structure too where the guess goes far. A few collinear magnetic orders are tried wherever a moment survives, and the relaxation keeps the starting symmetry unless such an order lowers it. All this is at 0 K, for perfectly ordered crystals, without zero-point energy, spin–orbit coupling, a Hubbard U or long-range dispersion forces."}, "values": {"volume_Å3_per_atom": 13.45, "density_g_per_cm3": 10.65, "formation_energy_eV_per_atom": -0.563, "cohesive_energy_eV_per_atom": 5.85, "band_gap_eV": 0.0, "formation_energy_with_spin_orbit_eV_per_atom": -0.572, "band_gap_with_spin_orbit_eV": 0.0, "magnetic_order": "none"}, "structure": {"cell": {"a": 4.756}, "sites": [["V", "6c", 0.25, 0, 0.5], ["Ir", "2a", 0, 0, 0]], "relaxed_in": "r²SCAN", "starting_structure": "a measured one from the Crystallography Open Database", "before_relaxation": {"space_group": "Pm-3n", "cell": {"a": 4.786}, "sites": [["V", "6c", 0.25, 0, 0.5], ["Ir", "2a", 0, 0, 0]]}}, "measured": ["Measured at an unlisted temperature: a = 4.786 Å (Giessen et al., Journal of the Less-Common Metals 13, 62, 1967; COD 1523683). The relaxed volume is 1.9% smaller."], "notes_on_the_results": {"notes": ["Relaxed V₃Ir: space group Pm-3n, 8 atoms in the primitive cell, 13.45 Å³ per atom, 10.65 g/cm³", "Neighbours: V has 10 V (2 at 2.38 and 8 at 2.91 Å) and 4 Ir at 2.66 Å. Ir has 12 V at 2.66 Å [icosahedron].", "Formation energy: −0.563 eV per atom, from bcc V (space group Im-3m) and fcc Ir (space group Fm-3m).", "Cohesive energy: 5.85 eV per atom, from free atoms. The elements' own are V 4.67, Ir 7.12. The calculated values leave out spin–orbit coupling.", "Magnetism: no moments. No lower state came from starting with parallel or opposed spins.", "Band gap (r²SCAN): none, so it is a metal. The density of states at the Fermi level, averaged over about 0.1 eV, is 0.45 per eV per atom.", "In r²SCAN it is a metal with spin–orbit coupling and without it. The coupling raises the density of states at the Fermi level by 0.01 per eV per atom, to 0.46.", "In r²SCAN the coupling lowers the formation energy by 0.009 eV per atom, to −0.572."]}, "run_times": {"this_calculation": ["r²SCAN single point, 8 runs (8 atoms): from 2 s (432 k-points, light settings) to 50 s (500 k-points, spin-polarised, light settings) on 4 vCPUs, summing to 2.2 min.", "r²SCAN single point, 3 runs (16 atoms, spin-polarised, light settings): from 27 s (6×6×6 k-mesh) to 75 s (250 k-points) on 16 vCPUs, summing to 2.3 min.", "r²SCAN relaxation (8 atoms, 500 k-points, 4 steps): 24 s on 4 vCPUs (AMD EPYC).", "r²SCAN single point with band energies, 2 runs (8 atoms, 500 k-points, bands at 85 k-points): 17 s each on 4 vCPUs (Intel Xeon).", "r²SCAN single point with density of states (8 atoms, 256 k-points, 2,048-point k-mesh for the density of states): 11 s on 4 vCPUs (Intel Xeon).", "r²SCAN+SOC single point with density of states (8 atoms, 256 k-points, 2,048-point k-mesh for the density of states): 20 s on 16 vCPUs (AMD EPYC).", "Together these used 55 vCPU-minutes."]}}